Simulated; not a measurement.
{"formula": "TiVO4", "space_group": "C222_1", "property": "lattice thermal conductivity", "of": {"temperature_K": 300}, "method": {"name": "harmonic phonons by finite displacements in r²SCAN+U", "program": "Our DFT code for the forces and phonopy 4.13 for the interpolation, with our own scripts for the force constants and sums", "known_error": "In our tests of r²SCAN, 11 of 136 crystals with a measured structure had an imaginary mode, and in 7 crystals whose lowest mode was at 20i to 73i cm⁻¹, VASP's lay within 9 cm⁻¹ of it."}, "notes": ["The remaining notes are on the crystal's structure and ground state.", "r²SCAN+U can choose the wrong magnetic order, or give one to a crystal that really has none.", "A U can give moments to a compound with one d electron that really has none, as it does the metal SrVO₃, and VO₂, whose ions really pair."], "caution": "Some of these results are doubtful; see the notes after them.", "structure": {"cell": {"a": 5.295, "b": 9.607, "c": 5.304}, "sites": [["Ti", "4a", 0.2399, 0, 0], ["V", "4b", 0, 0.2549, 0.25], ["O", "4b", 0, 0.0372, 0.25], ["O", "4b", 0, 0.4493, 0.25], ["O", "8c", 0.2451, 0.2098, 0.0144]], "relaxed_in": "r²SCAN+U (U = 1.4 eV on Ti and 1 eV on V)", "starting_structure": "a calculated one from the Materials Project"}, "values": {"conductivity_W_per_m_K": null}, "ground_state": {"method": "r²SCAN+U", "program": "our DFT code", "energy_above_hull_meV_per_atom": 30, "magnetic_order": "ferromagnetic"}, "notes_on_the_results": {"notes": ["No conductivity was calculated, since the Boltzmann equation needs every phonon to be real.", "With so small a gap the electrons are smeared by 0.15 eV, as a metal's are, which can put some of them across it.", "There are imaginary modes at 4 of the 6 wavevectors that were calculated. The lowest calculated mode is 383i cm⁻¹ at Γ. It has 47% of its kinetic energy on O and 46% on V, and moves the atoms mostly along c. O moves furthest. So the crystal, as calculated, would distort at 0 K. But the noise in the force constants is put at 0.11 eV/Å², far above the usual. With a Hubbard U that can mean that the slightest shifts rearrange the electrons, so that the forces aren't proportional to them. The size of that frequency then means little.", "With a Hubbard U, so large an imaginary mode, beside unusually noisy force constants, may mean that the electrons' calculated state is itself unstable, or nearly so, to an order of charges or orbitals that its cell or symmetry leaves out. It then doesn't show that the real crystal distorts. So none of its frequencies counts as a value.", "The remaining notes are on the crystal's structure and ground state.", "Another structure of this formula, one from Alexandria in space group C2/m, lies 25 meV per atom below the crystal."]}, "run_times": {"this_property": ["Our DFT code, r²SCAN+U single point, 88 runs (spin-polarised): from 20 s (12 atoms, 480 k-points) to 4.7 min (24 atoms, 240 k-points) on 16 vCPUs, summing to 2.7 h.", "phonopy, phonon spectrum and thermal properties from given force constants (12 atoms): 3 s on 4 vCPUs (Intel Xeon).", "phonopy, phonon density of states from given force constants (12 atoms): 2 s on 4 vCPUs (Intel Xeon).", "Together these used 43 vCPU-hours."]}}